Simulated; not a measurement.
{"formula": "Hf3ZrN2", "space_group": "P-3m1", "property": "orbital make-up of the electronic states", "method": {"name": "r²SCAN, with Löwdin's projections of the states", "program": "our DFT code", "known_error": "In our tests on 61 crystals, our DFT code and VASP agreed within 0.05 eV on a centre and 1 point on a share nine times in ten, but another choice of orbitals often changes a share by 10 to 60% of itself, and typically moves a centre by 0.1 eV, or by 0.3 for an early metal's d and 0.7 for a metal's p."}, "notes": ["Our DFT code projects the states on free atoms' orbitals, made orthogonal by Löwdin's method, and our own script averages over energy, so counts and shares are approximate.", "A shell's centre is the mean energy of the middle 80% of its filled states, over all its element's atoms, and its marks are the means around their 10% and 90% points. Its count includes its share of the bonds, so a formally empty shell has one too.", "What a shell has below the lowest energy that is counted, as in the 2s bands of N, O and F, is left out, so its count can be short.", "Energies are from the Fermi level, and states are counted down to −12 eV. A shell may have gaps between its marks, so its centre is a mean and needn't be a level. Weight in a distant band can pull a mark far out, and the centre too.", "Densities of states are of both spins, and are converged to about 5%, except beside narrow peaks and in dips. Those at the Fermi level are averaged over about 0.1 eV, so beside a steep edge they take in its tail.", "The rest of the states lies in shells that aren't named, such as most elements' outer s, or in no orbital, as between the atoms. Most metals' empty p shells aren't projected on, so their neighbours' counts and shares take in part of that weight.", "These states are calculated without spin–orbit coupling, which would split Hf 5d."], "structure": {"cell": {"a": 6.478, "c": 5.189}, "sites": [["Hf", "6i", 0.1675, 0.8325, 0.2419], ["Zr", "2d", "1/3", "2/3", 0.7422], ["N", "1a", 0, 0, 0], ["N", "3e", 0.5, 0, 0]], "relaxed_in": "r²SCAN", "starting_structure": "a calculated one from the Alexandria database"}, "values": {"filled_shells": {"Hf 5d": {"electrons_per_atom": 2.7, "centre_eV": -2.22, "lower_mark_eV": -5.8, "upper_mark_eV": -0.3}, "Zr 4d": {"electrons_per_atom": 2.8, "centre_eV": -2.04, "lower_mark_eV": -5.6, "upper_mark_eV": -0.3}, "N 2p": {"electrons_per_atom": 4.1, "centre_eV": -5.18, "lower_mark_eV": -6.4, "upper_mark_eV": -3.5}}, "states_at_the_fermi_level_per_eV_per_atom": 0.72, "mean_states_per_eV_per_atom_in_ranges_from_the_fermi_level": {"−1.5 to 0 eV": 0.77, "−0.3 to 0 eV": 0.74, "0 to 0.3 eV": 0.58, "0 to 1.5 eV": 0.33}, "shares_at_the_fermi_level_percent": {"Hf 5d": 63, "Zr 4d": 20, "N 2p": 6, "the rest": 11}, "states_at_the_fermi_level_per_eV_per_atom_of_its_element": {"Hf 5d": 0.91, "Zr 4d": 0.86, "N 2p": 0.13}}, "ground_state": {"method": "r²SCAN", "program": "our DFT code", "energy_above_hull_meV_per_atom": 8, "magnetic_order": "none"}, "notes_on_the_results": {"notes": ["Within 1.5 eV of the Fermi level the density of states, per eV and atom and averaged over about 0.1 eV, is highest (1.12) at −1.10 eV. It stays above half of that from −1.33 to +0.18 eV. Within 1.5 eV of the Fermi level it is lowest (0.20) at +0.75 eV."]}, "run_times": {"this_property": ["Our DFT code, r²SCAN single point with density of states (12 atoms, 7×7×7 k-mesh, 1,872-point k-mesh for the density of states): 30 s on 16 vCPUs (AMD EPYC)."]}}